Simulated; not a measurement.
{"formula": "Ba2PtAuZn6", "space_group": "Fm-3m", "property": "optical response and colour of a metal", "method": {"name": "r²SCAN", "program": "dft", "known_error": "In our tests on 21 metals, its reflectance near 633 nm missed the measured one by 4 percentage points in the median, but by 19 to 28 in copper, TiN and AuAl₂, and in an earlier test by 38 in VN."}, "notes": ["The spectrum is that of independent particles, without local fields or spin–orbit coupling. The free electrons' damping isn't calculated, but taken as 0.1 eV. The transitions between bands are smeared by 0.1 eV, and their lifetimes, which would smooth peaks and dips, are left out.", "A reflectance is a flat surface's at normal incidence, and the colour is that of its mirror reflection in daylight. They and ε are means over polarisations. The film is free-standing and has that mean ε, and the sunlight is AM1.5G. The sphere is far smaller than the wavelength, and a value for a range is a mean over photon energy.", "These are the figures of the magnetic order that is given, and can change much with that order. The plasma energy and colour can be far off if the moments are false.", "The lowest plasmon is taken as the first energy at which ε₁ rises through zero with an ε₂ under 2, or under 5 if that zero is sharp. The strongest peak of energy loss can lie far higher. Over 8 eV ε₁ often grazes zero, so the plasmon can be many eV wide, and another zero could have counted. Its energy hasn't been tested against measurement."], "caution": "The crystal's structure or ground state is in some doubt; see the notes after the results.", "structure": {"cell": {"a": 9.839}, "sites": [["Ba", "8c", 0.25, 0.25, 0.25], ["Pt", "4a", 0, 0, 0], ["Au", "4b", 0.5, 0.5, 0.5], ["Zn", "24e", 0.2472, 0, 0]], "relaxed_in": "r²SCAN", "starting_structure": "a calculated one from the Alexandria database"}, "values": {"unscreened_plasma_energy_of_free_electrons_eV": 3.32, "lowest_plasmon_eV": 10.58, "interband_onset_eV": null, "reflectance_percent": {"450 nm": 56, "550 nm": 50, "633 nm": 47, "650 nm": 46}, "permittivity_at_633_nm": {"ε1": 14, "ε2": 18}, "interband_ε2": {"0.5 eV": 4.1, "0.75 eV": 14, "1 eV": 15, "1.25 eV": 6.1, "1.5 eV": 7.7, "2 eV": 18, "3 eV": 15, "5 eV": 5.5}, "colour_CIELAB": {"L*": 76, "a*": -1, "b*": -6, "C*": 6}, "sunlight_absorbed_by_an_opaque_piece_percent": 53, "daylight_through_a_10_nm_film_percent": 21, "absorption_of_a_small_sphere_in_water_um2_per_um3": {"400 to 700 nm": 12, "700 to 1350 nm": 6.3}, "mean_interband_ε2_from_800_to_2500_nm": 9.8}, "ground_state": {"method": "r²SCAN", "program": "dft", "energy_above_hull_meV_per_atom": 94, "magnetic_order": "ferromagnetic", "kind_of_order_is_decided_in_this_method": false}, "notes_on_the_results": {"notes": ["The mean ε₁ first rises through zero at 0.68 eV, but with an ε₂ of 11 that is too damped to count as a plasmon. The lowest zero that is sharp, or has little loss, is the plasmon at 10.58 eV.", "Up to 8 eV, the mean ε₂ of the transitions between bands has local peaks of 20 at 0.9 eV and 24 at 2.5 eV. It is already over 1 at 0.3 eV, the lowest energy that is looked at, so no onset is given. A clear window, in which it stays under 1 just above the plasmon, is looked for only where the plasmon lies under 5 eV.", "Between 0.5 and 5 eV, a small sphere of it in water absorbs with its most prominent peak at 1.13 eV, where its cross-section for each volume is 12 μm² per μm³ and ε is 0.23 + 8.8i. By 5 eV that cross-section has risen further, to 95. The sphere's plasmon needs ε₁ near −3.5 and a small ε₂.", "The remaining notes are on the crystal's structure and ground state.", "The magnetic order is undecided, since the lowest states are too close to rank with confidence. DFT often gives a metal weak moments that the real one lacks, so this one's may not be real."]}, "run_times": {"this_property": ["r²SCAN single point with independent-particle optics (10 atoms, 7×7×7 k-mesh, 148 bands, k·p interpolation between the k-points, spin-polarised): 2.8 min on 4 vCPUs (Intel Xeon)."]}}